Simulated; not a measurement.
{"formula": "C24H30Cd2N2O10", "space_group": "P-1", "property": "band gap under pressure", "method": {"name": "r²SCAN+rVV10, from cells of slightly less and more volume with the shape and atoms relaxed, at 0 K", "program": "dft", "known_error": "In our tests of r²SCAN on nine mostly stiff crystals without moments, the gap's dE/d ln V was on average 1.0 eV from the measured one and its dE/dP 7 meV per GPa, though a soft crystal's error per GPa can be many times that."}, "notes": ["Its molecules, chains or layers are only weakly bound to one another, so the modulus, and any slope per GPa, is rough.", "The remaining notes are on the crystal's structure and ground state.", "The gap in r²SCAN+rVV10 is typically 20 to 30% too narrow, by our tests."], "caution": "The crystal's structure or ground state is in some doubt; see the notes after the results.", "values": {"gap_slope_with_pressure_meV_per_GPa": -78.1, "gap_slope_with_log_volume_eV": 1.41, "least_direct_gap_slope_with_log_volume_eV": 1.07, "hydrostatic_bulk_modulus_GPa": 18.1}, "structure": {"cell": {"a": 5.774, "b": 9.595, "c": 12.043, "alpha": 106.26, "beta": 108.92, "gamma": 91.7}, "sites": [["N", "2i", 0.0165, -0.0025, 0.3815], ["H", "2i", 0.0417, 0.3745, 0.3085], ["H", "2i", 0.0968, 0.7939, 0.5793], ["H", "2i", 0.038, 0.3758, 0.9437], ["H", "2i", 0.1615, 0.0502, 0.6717], ["H", "2i", 0.1374, 0.792, 0.3776], ["H", "2i", 0.1757, 0.4463, 0.1552], ["H", "2i", 0.2021, 0.8919, 0.9404], ["H", "2i", 0.1858, 0.1891, 0.5272], ["H", "2i", 0.1911, 0.5483, 0.5383], ["H", "2i", 0.3096, 0.8502, 0.8317], ["H", "2i", 0.3281, 0.9414, 0.501], ["H", "2i", 0.4516, 0.4625, 0.5797], ["H", "2i", 0.3221, 0.1911, 0.9448], ["H", "2i", 0.423, 0.6731, -0.0107], ["H", "2i", 0.53, 0.352, 0.7409], ["Cd", "2i", 0.1855, 0.0563, 0.2504], ["C", "2i", -0.0014, 0.1343, 0.4715], ["C", "2i", 0.0215, 0.4917, 0.1782], ["C", "2i", 0.0548, 0.5498, 0.7362], ["C", "2i", 0.0997, 0.4095, 0.878], ["C", "2i", 0.1364, 0.8944, 0.446], ["C", "2i", 0.2554, 0.4945, 0.7073], ["C", "2i", 0.345, 0.5422, 0.6184], ["C", "2i", 0.3024, 0.3536, 0.8512], ["C", "2i", 0.3763, 0.3965, 0.7649], ["C", "2i", 0.4143, 0.8469, 0.1421], ["C", "2i", 0.5036, 0.6907, 0.6706], ["C", "2i", 0.4461, 0.2584, 0.922], ["O", "2i", 0.1965, 0.9106, 0.8628], ["O", "2i", 0.2163, 0.8815, 0.0772], ["O", "2i", 0.4079, 0.2693, 0.4005], ["O", "2i", 0.5469, 0.7692, 0.7806], ["O", "2i", 0.5039, 0.0976, 0.7422]], "relaxed_in": "r²SCAN+rVV10", "starting_structure": "a measured one from the Crystallography Open Database"}, "ground_state": {"method": "r²SCAN+rVV10", "program": "dft", "energy_above_hull_meV_per_atom": 117, "band_gap_eV": 4.29, "magnetic_order": "none"}, "notes_on_the_results": {"notes": ["With 2% less and more volume (steps of 0.02 in ln V), and the shape and atoms relaxed, the pressure changes by +0.39 and −0.33 GPa, which is a bulk modulus of 18.1 GPa. Each 1% of volume changes a by 0.25%, b by 0.33% and c by 0.16%, and the angles too.", "The r²SCAN+rVV10 gap changes by −28 meV when squeezed and by +29 meV when stretched, so dE/d ln V is 1.41 eV and dE/dP is −78.1 meV per GPa.", "The least direct gap changes by −21 meV when squeezed and by +22 meV when stretched, so its dE/d ln V is 1.07 eV and its dE/dP is −59.3 meV per GPa.", "The remaining notes are on the crystal's structure and ground state.", "The crystal's relaxation moved far from the starting structure.", "Its volume ends 7% smaller than in the measured structure from which it began. The calculation leaves out thermal and zero-point expansion."]}, "run_times": {"this_property": ["r²SCAN+rVV10 relaxation in a fixed cell, 11 runs (68 atoms, 72 k-points): from 43 s (6 steps) to 3.5 min (9 steps) on 16 vCPUs, summing to 18 min.", "r²SCAN+rVV10 single point with band energies, 3 runs (68 atoms, 16 k-points, bands at 49 k-points): 15 to 25 s each on 16 vCPUs (AMD EPYC), summing to 55 s.", "Together these used 5.1 vCPU-hours."]}}